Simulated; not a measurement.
{"formula": "GaAs", "space_group": "F-43m", "property": "point defect", "of": {"defect": "Sn on Ga's site"}, "method": {"name": "HSE06 supercell at one k-point, with the atoms relaxed from where r²SCAN left them after a search in PBEsol, and corrected for its size, with r²SCAN's changes of energy in a larger supercell of 128 atoms", "program": "VASP 6.6.1, with our DFT code for the band gap and the permittivities, and pydefect 0.10.1 for the correction", "known_error": "Twenty donors' levels were 0.13 eV from measured ones on average, but the eight deeper than 0.1 eV were 0.3 off and the worst 1.2; those tests had no larger supercell and no relaxation in the hybrid."}, "notes": ["Charges from +1 to −1 were calculated, in a supercell of 54 atoms whose images lie 12.0 Å apart. There, at one mean-value k-point, away from Γ, VASP relaxed nine defect structures with PBEsol, and then, with r²SCAN, the best at each charge that the defect held. A relaxation stops, often at its first step in the second functional, once it is predicted to gain under 4 meV more in the first or 8 meV in the second, and that gain is counted. One that runs out of steps may have up to 50 meV left. The size correction (after Kumagai and Oba) uses a static permittivity of 13.6.", "A DX centre isn't ruled out, since the search has missed that deep state of charge −1 in other such donors. Only the nearest neighbours are listed, so longer bonds may be left out.", "A shallow level's depth isn't the hybrid's own, since the model takes its mass and permittivity from the study in r²SCAN."], "structure": {"cell": {"a": 5.666}, "sites": [["Ga", "4a", 0, 0, 0], ["As", "4c", 0.25, 0.25, 0.25]], "relaxed_in": "r²SCAN", "starting_structure": "a measured one from the Crystallography Open Database"}, "values": {"host_band_gap_eV": 1.35, "stable_charges": [1, 0], "further_charges_may_be_stable": true, "transition_levels": [{"charges": "+1/0", "above_valence_band_eV": 1.35, "below_conduction_band_eV": 0.0, "kind": "shallow donor"}]}, "measured": ["Measured on GaAs (F-43m): defect level below the conduction band 0.00582 eV (for Sn, donor).", "Measured on GaAs (F-43m): defect level below the conduction band 0.0058 eV (for Sn, donor).", "Measured on GaAs (F-43m): defect level below the conduction band 5.82 meV (for Sn, donor, Ga site).", "Measured on GaAs (F-43m): defect level below the conduction band 0.006 eV (for Sn, shallow donor)."], "ground_state": {"method": "r²SCAN", "program": "our DFT code", "energy_above_hull_meV_per_atom": 0, "magnetic_order": "none"}, "notes_on_the_results": {"notes": ["VASP then relaxed the perfect cell and three of the defect's structures in HSE06, on the same lattice. The perfect cell's atoms hardly moved. The valence-band top is the perfect cell's highest level, moved by r²SCAN's step from its k-point to the true top, and the gap of 1.4 eV is HSE06's by our DFT code.", "With r²SCAN, VASP also relaxed the states that are stable or nearly so in a larger supercell, of 128 atoms whose images lie 16.0 Å apart, and corrected them likewise. That changed their energies by −0.01 eV at +1. HSE06 wasn't run in that cell, and its energies at those charges are given the same changes.", "As the Fermi level rises through the gap, the defect's charge goes from +1 to 0. (+1/0) is shallow: no deeper state of its electron was found, and a hydrogen-like model with a calculated band mass of 0.072 free-electron masses binds it by under 0.01 eV. No negative state was found to be stable in the gap.", "Counting from the valence-band top, the study from r²SCAN's energies, in the same gap, has (+1/0) shallow, under 0.01 eV from the conduction-band bottom by a hydrogen-like model.", "At a charge of +1, it has 4 As at 2.58 Å, where Ga had 4 As at 2.45 Å.", "The defect's own relaxation in HSE06 gained 0.00 eV at +1, 0.01 eV at 0 and 0.01 eV at −1.", "The remaining notes are on the crystal's structure and ground state.", "At its size, the gap in r²SCAN is typically 20 to 40% too narrow, by our tests, and can be under half the real one."]}, "run_times": {"this_property": ["Our DFT code, r²SCAN single point (2 atoms, 6×6×6 k-mesh): 3 s on 4 vCPUs (AMD EPYC).", "Our DFT code, HSE06 single point with band energies (2 atoms, 7×7×7 k-mesh, bands at 1 k-point): 8 s on 16 vCPUs (AMD EPYC).", "Our DFT code, r²SCAN single point with band energies (2 atoms, 7×7×7 k-mesh, bands at 4 k-points): 4 s on 4 vCPUs (AMD EPYC).", "Our DFT code, r²SCAN DFPT Γ-point phonons, permittivity and Born charges with their ground state (2 atoms, 8×8×8 k-mesh, 8×8×8 k-mesh for the density and further k-points of its own for the field's response): 16 s on 4 vCPUs (Intel Xeon).", "pydefect, finite-size charge corrections, 16 runs: 2 to 3 s each on 4 vCPUs, summing to 38 s.", "Its runs, timed or not, include those on the perfect crystal, and the semilocal search for the defect's structures."]}}